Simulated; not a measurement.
{"formula": "Sr3Zn2In2", "space_group": "C2/m", "property": "orbital make-up of the electronic states", "method": {"name": "r²SCAN, with Löwdin's projections of the states", "program": "our DFT code", "known_error": "In our tests on 61 crystals, our DFT code and VASP agreed within 0.05 eV on a centre and 1 point on a share nine times in ten, but another choice of orbitals often changes a share by 10 to 60% of itself, and typically moves a centre by 0.1 eV, or by 0.3 for an early metal's d and 0.7 for a metal's p."}, "notes": ["Our DFT code projects the states on free atoms' orbitals, made orthogonal by Löwdin's method, and our own script averages over energy, so counts and shares are approximate.", "A shell's centre is the mean energy of the middle 80% of its filled states, over all its element's atoms, and its marks are the means around their 10% and 90% points. Its count includes its share of the bonds, so a formally empty shell has one too.", "In our tests against measurement (in arXiv:1505.05245 and arXiv:2007.11150), r²SCAN put the d states of Zn and Cd 1.6 to 3.2 eV too high.", "Energies are from the Fermi level, and states are counted down to −17 eV. A shell may have gaps between its marks, so its centre is a mean and needn't be a level. Weight in a distant band can pull a mark far out, and the centre too.", "Densities of states are of both spins, and are converged to about 5%, except beside narrow peaks and in dips. Those at the Fermi level are averaged over about 0.1 eV, so beside a steep edge they take in its tail.", "The rest of the states lies in shells that aren't named, such as most elements' outer s, or in no orbital, as between the atoms. Most metals' empty p shells aren't projected on, so their neighbours' counts and shares take in part of that weight.", "The empty d shell of Sr is projected on for the shares, and not for the counts.", "The d shell of Sr is wide enough to take in part of the neighbours' states, so its weight at the Fermi level can be too high.", "These states are calculated without spin–orbit coupling, which would split In 5p."], "values": {"filled_shells": {"Zn 3d": {"electrons_per_atom": 10.0, "centre_eV": -7.35, "lower_mark_eV": -7.7, "upper_mark_eV": -7.1}, "In 5s": {"electrons_per_atom": 1.6, "centre_eV": -5.13, "lower_mark_eV": -6.7, "upper_mark_eV": -2.3}, "In 5p": {"electrons_per_atom": 3.0, "centre_eV": -1.27, "lower_mark_eV": -3.9, "upper_mark_eV": -0.2}}, "states_at_the_fermi_level_per_eV_per_atom": 0.61, "mean_states_per_eV_per_atom_in_ranges_from_the_fermi_level": {"−1.5 to 0 eV": 0.62, "−0.3 to 0 eV": 0.7, "0 to 0.3 eV": 0.66, "0 to 1.5 eV": 0.63}, "shares_at_the_fermi_level_percent": {"Sr 4d": 40, "In 5p": 38, "In 5s": 1, "the rest": 21}, "states_at_the_fermi_level_per_eV_per_atom_of_its_element": {"Sr 4d": 0.57, "Zn 3d": 0.006, "In 5s": 0.023, "In 5p": 0.8}}, "structure": {"cell": {"a": 12.457, "b": 4.344, "c": 8.683, "beta": 112.27}, "sites": [["Sr", "2a", 0, 0, 0], ["Sr", "4i", 0.1883, 0, 0.6519], ["Zn", "4i", 0.3039, 0, 0.0624], ["In", "4i", 0.4753, 0, 0.6664]], "relaxed_in": "r²SCAN", "starting_structure": "a calculated one from the Alexandria database"}, "ground_state": {"method": "r²SCAN", "program": "our DFT code", "energy_above_hull_meV_per_atom": 31, "magnetic_order": "none"}, "notes_on_the_results": {"notes": ["Within 1.5 eV of the Fermi level the density of states, per eV and atom and averaged over about 0.1 eV, is highest (0.82) at +1.10 eV. Within 1.5 eV of the Fermi level it is lowest (0.37) at the lower end of that range."]}, "run_times": {"this_property": ["Our DFT code, r²SCAN single point with density of states, 2 runs (7 atoms, 405 k-points, 2,048-point k-mesh for the density of states): 32 to 41 s each on 16 vCPUs (AMD EPYC).", "Of these, the runs added for the analysis of the shells (methods run: r²SCAN) used 8.5 vCPU-minutes.", "Of these, the runs added for the analysis of the Fermi level (methods run: r²SCAN) used 11 vCPU-minutes.", "A calculation may also rest on runs that weren't added for it."]}}